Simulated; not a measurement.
{"formula": "Ba3YRu2O9", "space_group": "P6_3/mmc", "property": "surface energy and band edges", "of": {"face": "(1 0 -1 0)", "termination": "half a plane of Ba2Y2, with O at 0.11 Å beneath it as cut"}, "method": {"name": "r²SCAN on a slab, with HSE06 for the band edges that are marked so", "program": "dft", "known_error": "Magnets with a gap are untested, and on ten faces of other crystals ionisation energies were on average 0.8 eV too low in r²SCAN and 0.4 eV off in HSE06, and up to 1.7 and 1.1 too low."}, "notes": ["The slab was started in the crystal's magnetic order, and no other was tried at the face.", "The band edges are the crystal's own, and leave out the face's states in the gap.", "The moments are sizes, for each element's outermost atoms, however deep those lie. Each is within a sphere whose radius is about 0.4 of its atom's shortest bond, so a change in that bond at the face changes the value by that alone.", "The cut leaves half of one plane on each side, and a face that ends in a whole plane can have very different values.", "The cut breaks 23.4 Ba–O (2.85 to 2.96 Å) and 7.0 Y–O (2.21 Å) bonds per nm², for the two new faces together.", "The slab's atoms weren't shaken in DFT, so any distortion that orders the orbitals at the face may have been missed. In our tests with a U on six faces whose ions have a choice of orbitals, shaking lowered two surface energies, by 12 and 23%.", "The slab is bare and stoichiometric. A learned potential (PET-OMat) chose its cut and starting positions, from which r²SCAN relaxed it, with its middle held. A reconstruction may have been missed.", "The remaining notes are on the crystal's structure and ground state.", "r²SCAN can choose the wrong magnetic order, or give one to a crystal that really has none."], "caution": "The crystal's structure or ground state is in some doubt; see the notes after the results.", "values": {"surface_energy_J_per_m2": 1.33, "ionisation_energy_eV": 2.3, "electron_affinity_eV": 1.6, "ionisation_energy_hse06_eV": 2.76, "electron_affinity_hse06_eV": 1.15, "gap_at_face_eV": 0.47, "filled_surface_states_above_valence_top_eV": 0.23, "tensile_surface_stress_averaged_over_directions_N_per_m": 0.6, "outer_atoms_move_out_from_slab_middle_A": {"Ba": -0.33, "Y": -0.13}, "moment_within_spheres_of_topmost_atoms_μB": {"Ru": 1.27}, "their_moment_within_spheres_in_the_crystal_μB": {"Ru": 1.36}}, "structure": {"cell": {"a": 5.911, "c": 14.463}, "sites": [["Ba", "2b", 0, 0, 0.25], ["Ba", "4f", "1/3", "2/3", 0.0982], ["Y", "2a", 0, 0, 0], ["Ru", "4f", "1/3", "2/3", 0.6617], ["O", "6h", 0.5111, 0.0222, 0.25], ["O", "12k", 0.1757, 0.3514, 0.5886]], "relaxed_in": "r²SCAN", "starting_structure": "a calculated one from the Materials Project", "slab": {"atoms": 90, "thickness_A": 15.4, "surface_cell": {"a": 5.91, "b": 14.46, "gamma": 90.0}}}, "ground_state": {"method": "r²SCAN", "program": "dft", "energy_above_hull_meV_per_atom": 0, "magnetic_order": "antiferromagnetic"}, "notes_on_the_results": {"notes": ["The remaining notes are on the crystal's structure and ground state.", "Without a U, the gap in r²SCAN of a compound with moments on an open d shell can be several times too narrow.", "The ground state leaves out spin–orbit coupling, which is strong on Ru, and can change or remove the moments, and with them the order and any gap."]}, "run_times": {"this_property": ["The learned potential PET-OMat, first guess at the structure, which DFT may not use (30 atoms): 9 s on 4 vCPUs (AMD EPYC).", "The learned potential PET-OMat, screening and relaxations of candidate slabs, 5 runs: from 88 s (at most 96 atoms, 1 face) to 13 min (at most 200 atoms, 8 faces) on 16 vCPUs, summing to 21 min.", "r²SCAN single point, 22 runs (spin-polarised): from 16 s (30 atoms, 75 k-points) to 14 min (90 atoms, 40 k-points, cell with vacuum) on 16 vCPUs (AMD EPYC), summing to 97 min.", "r²SCAN single point, 6 runs (150 atoms, 40 k-points, spin-polarised, cell with vacuum): 13 to 31 min each on 32 vCPUs, summing to 2.2 h.", "r²SCAN single point, 2 runs (30 atoms, spin-polarised): 16 s (560 k-points) and 18 s (640 k-points) on one H100 GPU.", "r²SCAN single point, 2 runs (30 atoms, spin-polarised): 3.8 min (90 k-points) and 6.2 min (70 k-points) on 4 vCPUs (Intel Xeon).", "r²SCAN single point, 2 runs (60 atoms, spin-polarised): 50 s (45 k-points) and 74 s (10 k-points, cell with vacuum) on 16 vCPUs (AMD EPYC).", "r²SCAN relaxation in a fixed cell, 10 runs (spin-polarised, cell with vacuum): from 1.7 min (60 atoms, 8 k-points, 6 steps) to 11 min (150 atoms, 8 k-points, 6 steps) on 16 vCPUs (AMD EPYC), summing to 57 min.", "r²SCAN relaxation in a fixed cell, 2 runs (150 atoms, 21 k-points, spin-polarised, cell with vacuum): 13 min (7 steps) and 19 min (9 steps) on 32 vCPUs (AMD EPYC).", "r²SCAN single point with band energies, 4 runs (spin-polarised): from 15 s (30 atoms, 50 k-points, bands at 1 k-point) to 8.1 min (120 atoms, 15 k-points, bands at 18 k-points, cell with vacuum) on 16 vCPUs (AMD EPYC), summing to 21 min.", "r²SCAN single point with band energies (30 atoms, 32 k-points, bands at 1 k-point, spin-polarised): 29 s on 4 vCPUs (AMD EPYC).", "HSE06 single point with band energies (30 atoms, 32 k-points, bands at 2 k-points, spin-polarised): 3.0 min on 16 vCPUs (AMD EPYC).", "HSE06 single point, 3 runs (60 atoms, spin-polarised, cell with vacuum): from 6.5 min (6 k-points) to 11 min (8 k-points) on 16 vCPUs (AMD EPYC), summing to 25 min.", "HSE06 single point, 2 runs (90 atoms, 8 k-points, spin-polarised, cell with vacuum): 30 to 33 min each on 32 vCPUs (Intel Xeon).", "r²SCAN relaxation in a fixed cell (60 atoms, 8 k-points, spin-polarised, cell with vacuum, 9 steps): 2.0 min on 16 vCPUs (AMD EPYC 9R45).", "Together these used 184 vCPU-hours and 34 s of an H100.", "These runs were for 9 cuts of its faces together."]}}